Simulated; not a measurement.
{"formula": "Sr3Cr2O7", "space_group": "Cmce", "property": "relaxed structure and formation energy", "method": {"name": "r²SCAN+U (U = 1 eV on Cr)", "program": "dft", "known_error": "On oxides and halides with a U in our tests, it missed measured formation enthalpies by 0.03 eV per atom and volumes by 1% on average. Its competing phases and elements may have used any of our builds. Put on one zero, their energies agreed within 0.13 meV per atom in nine of ten, but about one magnetic run in fifty ended in another state."}, "notes": ["The hull is built from a list of measured and predicted phases of these elements, in the same method. Most of those were relaxed by a learned potential and then loosely by DFT, which in a few left the potential's cell as it was.", "The energies of the metals with a U, and of O₂, F₂ and Cl₂, each have a shift that is fitted to measured formation enthalpies.", "A label such as Sr1 counts that element's sites, in the structure's order.", "The formation energy is relative to fcc Sr (ferromagnetic in r²SCAN, unlike the real metal; the moments lower that metal by about 8 meV per Sr atom), Cr's fitted energy and O₂'s fitted energy.", "Our list of phases has no other structure of this formula, so none was compared.", "r²SCAN+U can choose the wrong magnetic order, or give one to a crystal that really has none.", "With a U, an order of the d orbitals can distort a crystal far more than it really does."], "caution": "Some of these results are doubtful; see the notes after them.", "structure": {"cell": {"a": 19.941, "b": 5.431, "c": 5.431}, "sites": [["Sr", "4a", 0, 0, 0], ["Sr", "8d", 0.1824, 0, 0], ["Cr", "8d", 0.4036, 0, 0], ["O", "4b", 0.5, 0, 0], ["O", "8d", 0.3083, 0, 0], ["O", "16g", 0.0952, 0.2441, 0.2558]], "relaxed_in": "r²SCAN+U (U = 1 eV on Cr)", "before_relaxation": {"source": "a calculated one, made by putting other elements into a structure from the Materials Project or the Crystallography Open Database and relaxing it with the learned potential PET-OMat", "space_group": "I4/mmm", "cell": {"a": 3.882, "c": 20.208}, "sites": [["Sr", "2a", 0, 0, 0], ["Sr", "4e", 0, 0, 0.1832], ["Cr", "4e", 0, 0, 0.4031], ["O", "2b", 0, 0, 0.5], ["O", "4e", 0, 0, 0.3078], ["O", "8g", 0, 0.5, 0.0959]]}}, "values": {"formation_energy_eV_per_atom": -2.738, "energy_above_hull_meV_per_atom": 6, "band_gap_eV": 0.7, "gap_is_direct": false, "least_direct_gap_eV": 0.75, "density_g_per_cm3": 5.41, "volume_Å3_per_atom": 12.26, "magnetic_order": "antiferromagnetic", "kind_of_order_is_decided_in_this_method": true, "net_moment_μB_per_formula_unit": 0.0, "dimensions_of_bonding": 3, "is_polar": false, "nearest_neighbours_Å": {"Cr–O": 1.88, "Sr–O": 2.51}, "neighbours": {"Sr1": "12 O (8 at 2.70 and 4 at 2.72 Å) [SrO₁₂ cuboctahedron]", "Sr2": "9 O (1 at 2.51, 4 at 2.59 and 4 at 2.72 Å)", "Cr": "6 O at 1.88 to 1.97 Å [CrO₆ octahedron]", "O1": "2 Cr at 1.92 Å (180° apart) and 4 Sr at 2.72 Å", "O2": "1 Cr at 1.90 Å and 5 Sr (1 at 2.51 and 4 at 2.72 Å)", "O3": "2 Cr at 1.88 and 1.97 Å (179° apart) and 4 Sr (2 at 2.59 and 2 at 2.70 Å)"}, "shortest_distances_of_other_pairs_Å": {"Sr–Cr": 3.21, "Sr–Sr": 3.64, "Cr–Cr": 3.84}, "lowest_mixture_of_other_formulas": [{"formula": "Sr2CrO4", "space_group": "Pna2_1", "share_of_atoms": 0.583, "formation_energy_eV_per_atom": -2.801, "structure_is_from": "the Materials Project"}, {"formula": "Sr3Cr2O8", "space_group": "C2", "share_of_atoms": 0.271, "formation_energy_eV_per_atom": -2.668, "structure_is_from": "the Materials Project"}, {"formula": "SrCr2O4", "space_group": "Pmmn", "share_of_atoms": 0.146, "formation_energy_eV_per_atom": -2.66, "structure_is_from": "the Materials Project"}], "energy_above_that_mixture_meV_per_atom": 6}, "notes_on_the_results": {"notes": ["A learned potential took the first steps in at least one of the crystal's relaxations, and DFT finished the one that gave this structure. The crystal may be unstable against a distortion of lower symmetry.", "The crystal's structure is within 0.1 Å of space group I4/mmm.", "The starting structure has space group I4/mmm with 12 atoms in the primitive cell.", "Through its 12 O, Sr1 shares faces with 6 Sr and 8 Cr, and corners with 12 Sr. Through its 9 O, Sr2 shares faces with 5 Sr and 4 Cr, edges with 4 Sr, and corners with 8 Sr and 1 Cr. Through its 6 O, Cr shares faces with 8 Sr, and corners with 1 Sr and 5 Cr (Cr–O–Cr 179 to 180°).", "The pattern of the opposed spins is in doubt.", "Occupations of the d shells' natural orbitals, out of 1 for each spin, with U = 1 eV on Cr: Cr, majority 0.98, 0.97, 0.42, 0.38, 0.34 and minority 0.33, 0.30, 0.24, 0.18, 0.17.", "The electrons with a U may settle in several states, and this is the lowest that a search found in this cell. The orbitals with a U have less symmetry than the starting structure, and the atoms were free to follow.", "The band gap is indirect, from the zone-boundary point k = (0.5, 0.5, 0.5) to the zone-boundary point k = (0.5, 0.5, 0). The least direct gap lies at the zone-boundary point k = (0.5, 0.5, 0.5). Here k is in the reciprocal axes of the conventional cell.", "In our tests on oxides of tetravalent or pentavalent Cr, so narrow a gap in r²SCAN with a U was typically a quarter of HSE06's. So it may be several times too narrow, though the only one that we could set against measurement was too wide.", "The search for the ground state also went on from the structure and moments of another calculation of this crystal, which had ended lower than its usual starts, and whose times aren't counted here. That calculation began from its own structure, in space group Cmce, which may have been a measured one."]}, "run_times": {"relaxation_and_ground_state": ["r²SCAN+U single point, 3 runs (12 atoms, spin-polarised): from 13 s (72 k-points) to 27 s (243 k-points, light settings) on 4 vCPUs, summing to 63 s.", "r²SCAN+U search for the lowest filling of the orbitals, 4 runs (spin-polarised, light settings): from 11 s to 14 min (both of those: 24 atoms, 15 k-points) on 4 vCPUs, summing to 22 min.", "r²SCAN+U search for the lowest filling of the orbitals (24 atoms, 15 k-points, spin-polarised, light settings): 24 s on 16 vCPUs (Intel Xeon).", "r²SCAN+U single point, 28 runs: from 7 s (12 atoms, 128 k-points, light settings) to 1.7 min (24 atoms, 100 k-points, spin-polarised, light settings) on 4 vCPUs, summing to 15 min.", "r²SCAN+U single point, 7 runs (24 atoms, spin-polarised): from 11 s (64 k-points, light settings) to 36 s (20 k-points, light settings) on 16 vCPUs, summing to 2.2 min.", "r²SCAN+U single point (24 atoms, 160 k-points, spin-polarised): 4 s on one H100 GPU.", "r²SCAN+U relaxation, 4 runs (spin-polarised): from 24 s (12 atoms, 128 k-points, 6 steps) to 2.6 min (24 atoms, 64 k-points, 8 steps) on 4 vCPUs, summing to 6.2 min.", "r²SCAN+U relaxation (24 atoms, 128 k-points, spin-polarised, 2 steps): 4 s on one H100 GPU.", "r²SCAN+U relaxation, 7 runs (24 atoms, spin-polarised): from 18 s (64 k-points, 2 steps) to 44 s (189 k-points, 2 steps) on 16 vCPUs (Intel Xeon), summing to 3.7 min.", "r²SCAN+U single point with band energies, 2 runs (24 atoms, 189 k-points, spin-polarised): 71 s (bands at 16 k-points) and 76 s (bands at 101 k-points) on 16 vCPUs (Intel Xeon).", "Together these used 5.3 vCPU-hours and 8 s of an H100."]}}